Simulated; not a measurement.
{"series": "A free film of a compound in the phase antipolar orthorhombic (Pbca) with (010) faces, 6 layers of cations thick, at its crystal's own lattice, with 2 × (O replaced by 2 F) on each face of the cell", "what_changes": "the compound", "about": "These values are gathered from the members' own records, and the series may have further members that aren't given here. A pair of members is compared in the methods that have both. The methods disagree on it if two put it in opposite orders, each by more than any stated margin, and it's otherwise too close to tell if one is within that margin. Signs are counted likewise. A percentage is null where the mean size is within the margin. Agreement between methods doesn't show that they're right.", "quantities": [{"quantity": "the mean surface energy of its two faces, against free HF and H2O at 0 K, in J/m²", "methods_and_checks": ["Single points, in VASP unless another code is named, on r²SCAN+rVV10 structures that the learned potential PET-MAD searched, at 0 K with static nuclei. One-shot HSE06 is HSE06's energy and levels on r²SCAN+rVV10's orbitals, without self-consistency. It hasn't been checked against measurements. A search with twice the effort, from another seed, found a lower form, by over 0.02 J/m², in 3 of 34 films with an ending or moved ions that keep their phase. The largest gain was 0.09 J/m², or 8% of their mean surface energy. The records give the forms so found, but a film with no such start may have missed as much."], "members": [{"member": "HfO2", "note": "The bare film that its change counts from is only metastable, 0.07 J/m² over one that has left the phase, in r²SCAN+rVV10.", "r²SCAN+rVV10": 0.162, "r²SCAN": -0.05, "PBEsol": 0.029, "LDA": 0.071, "one-shot HSE06": -0.058}, {"member": "ZrO2", "note": "The bare film that its change counts from is only metastable, 0.05 J/m² over one that has left the phase, in r²SCAN+rVV10.", "r²SCAN+rVV10": 0.068, "r²SCAN": -0.127, "PBEsol": -0.051, "LDA": -0.01, "one-shot HSE06": -0.138}, {"member": "Hf0.5Zr0.5O2", "note": "The bare film that its change counts from is only metastable, 0.06 J/m² over one that has left the phase, in r²SCAN+rVV10.", "r²SCAN+rVV10": 0.111, "r²SCAN": -0.092, "PBEsol": -0.014, "LDA": 0.028, "one-shot HSE06": -0.101}], "agreement": {"margin": 0.02, "all methods": {"on_each_member's_sign": {"agree": 0, "disagree": 3}, "on_each_pair's_order": {"agree": 3, "disagree": 0}}, "r²SCAN against r²SCAN+rVV10": {"on_each_member's_sign": {"agree": 0, "disagree": 3}, "on_each_pair's_order": {"agree": 3, "disagree": 0}, "mean_difference": -0.203, "mean_absolute_difference_as_percent_of_the_mean_size": 178.9, "mean_absolute_difference_in_changes_between_members_as_percent_of_their_mean_size": 18.1}, "PBEsol against r²SCAN+rVV10": {"on_each_member's_sign": {"agree": 1, "disagree": 1, "too_close_to_tell": 1}, "on_each_pair's_order": {"agree": 3, "disagree": 0}, "mean_difference": -0.126, "mean_absolute_difference_as_percent_of_the_mean_size": 110.6, "mean_absolute_difference_in_changes_between_members_as_percent_of_their_mean_size": 14.9}, "LDA against r²SCAN+rVV10": {"on_each_member's_sign": {"agree": 2, "disagree": 0, "too_close_to_tell": 1}, "on_each_pair's_order": {"agree": 3, "disagree": 0}, "mean_difference": -0.084, "mean_absolute_difference_as_percent_of_the_mean_size": 73.9, "mean_absolute_difference_in_changes_between_members_as_percent_of_their_mean_size": 13.8}, "one-shot HSE06 against r²SCAN+rVV10": {"on_each_member's_sign": {"agree": 0, "disagree": 3}, "on_each_pair's_order": {"agree": 3, "disagree": 0}, "mean_difference": -0.213, "mean_absolute_difference_as_percent_of_the_mean_size": 187.1, "mean_absolute_difference_in_changes_between_members_as_percent_of_their_mean_size": 14.9}}}, {"quantity": "the film's energy over the compound's usual crystal, against free HF and H2O at 0 K, in meV per cation", "methods_and_checks": ["Single points, in VASP unless another code is named, on r²SCAN+rVV10 structures that the learned potential PET-MAD searched, at 0 K with static nuclei. One-shot HSE06 is HSE06's energy and levels on r²SCAN+rVV10's orbitals, without self-consistency. It hasn't been checked against measurements. A search with twice the effort, from another seed, found a lower form, by over 0.02 J/m², in 3 of 34 films with an ending or moved ions that keep their phase. The largest gain was 0.09 J/m², or 8% of their mean surface energy. The records give the forms so found, but a film with no such start may have missed as much."], "members": [{"member": "HfO2", "note": "The bare film that its change counts from is only metastable, 0.07 J/m² over one that has left the phase, in r²SCAN+rVV10.", "r²SCAN+rVV10": 66.4, "r²SCAN": 31.1, "PBEsol": 50.0, "LDA": 47.5, "one-shot HSE06": 41.7}, {"member": "ZrO2", "note": "The bare film that its change counts from is only metastable, 0.05 J/m² over one that has left the phase, in r²SCAN+rVV10.", "r²SCAN+rVV10": 39.1, "r²SCAN": 6.0, "PBEsol": 27.4, "LDA": 23.8, "one-shot HSE06": 17.7}, {"member": "Hf0.5Zr0.5O2", "note": "The bare film that its change counts from is only metastable, 0.06 J/m² over one that has left the phase, in r²SCAN+rVV10.", "r²SCAN+rVV10": 50.8, "r²SCAN": 16.5, "PBEsol": 37.2, "LDA": 34.2, "one-shot HSE06": 28.0}], "agreement": {"margin": 3.0, "all methods": {"on_each_member's_sign": {"agree": 3, "disagree": 0}, "on_each_pair's_order": {"agree": 3, "disagree": 0}}, "r²SCAN against r²SCAN+rVV10": {"on_each_member's_sign": {"agree": 3, "disagree": 0}, "on_each_pair's_order": {"agree": 3, "disagree": 0}, "mean_difference": -34.2, "mean_absolute_difference_as_percent_of_the_mean_size": 65.7, "mean_absolute_difference_in_changes_between_members_as_percent_of_their_mean_size": 8.1}, "PBEsol against r²SCAN+rVV10": {"on_each_member's_sign": {"agree": 3, "disagree": 0}, "on_each_pair's_order": {"agree": 3, "disagree": 0}, "mean_difference": -13.9, "mean_absolute_difference_as_percent_of_the_mean_size": 26.7, "mean_absolute_difference_in_changes_between_members_as_percent_of_their_mean_size": 17.2}, "LDA against r²SCAN+rVV10": {"on_each_member's_sign": {"agree": 3, "disagree": 0}, "on_each_pair's_order": {"agree": 3, "disagree": 0}, "mean_difference": -16.9, "mean_absolute_difference_as_percent_of_the_mean_size": 32.5, "mean_absolute_difference_in_changes_between_members_as_percent_of_their_mean_size": 13.2}, "one-shot HSE06 against r²SCAN+rVV10": {"on_each_member's_sign": {"agree": 3, "disagree": 0}, "on_each_pair's_order": {"agree": 3, "disagree": 0}, "mean_difference": -23.0, "mean_absolute_difference_as_percent_of_the_mean_size": 44.1, "mean_absolute_difference_in_changes_between_members_as_percent_of_their_mean_size": 12.1}}}, {"quantity": "the film's gap, in eV", "methods_and_checks": ["Single points, in VASP unless another code is named, on r²SCAN+rVV10 structures that the learned potential PET-MAD searched, at 0 K with static nuclei. One-shot HSE06 is HSE06's energy and levels on r²SCAN+rVV10's orbitals, without self-consistency. The crystals' ionisation energies in HSE06, one-shot or self-consistent, against 9 from photoemission on oxides and GaN: 7% off on average (our mark is 10%), and 3 are too large in size; the changes between them are 71% off (mark 50%), and 24 of 27 go the right way. This missed our marks. A search with twice the effort, from another seed, found a lower form, by over 0.02 J/m², in 3 of 34 films with an ending or moved ions that keep their phase. The largest gain was 0.09 J/m², or 8% of their mean surface energy. The records give the forms so found, but a film with no such start may have missed as much. One-shot gaps are wider than self-consistent ones by 10% in TiO2, 32% in CeO2, and within 5% of them in our other compounds that had both."], "members": [{"member": "HfO2", "note": "The bare film that its change counts from is only metastable, 0.07 J/m² over one that has left the phase, in r²SCAN+rVV10.", "r²SCAN+rVV10": 4.81, "one-shot HSE06": 6.06}, {"member": "ZrO2", "note": "The bare film that its change counts from is only metastable, 0.05 J/m² over one that has left the phase, in r²SCAN+rVV10.", "r²SCAN+rVV10": 4.3, "one-shot HSE06": 5.51}, {"member": "Hf0.5Zr0.5O2", "note": "The bare film that its change counts from is only metastable, 0.06 J/m² over one that has left the phase, in r²SCAN+rVV10.", "r²SCAN+rVV10": 4.33, "one-shot HSE06": 5.56}], "agreement": {"margin": 0.05, "one-shot HSE06 against r²SCAN+rVV10": {"on_each_member's_sign": {"agree": 3, "disagree": 0}, "on_each_pair's_order": {"agree": 2, "disagree": 0, "too_close_to_tell": 1}, "mean_difference": 1.23, "mean_absolute_difference_as_percent_of_the_mean_size": 27.5, "mean_absolute_difference_in_changes_between_members_as_percent_of_their_mean_size": 7.8}}}, {"quantity": "the crystal's ionisation energy through the film's faces, as their mean, in eV", "methods_and_checks": ["Single points, in VASP unless another code is named, on r²SCAN+rVV10 structures that the learned potential PET-MAD searched, at 0 K with static nuclei. One-shot HSE06 is HSE06's energy and levels on r²SCAN+rVV10's orbitals, without self-consistency. The crystals' ionisation energies in HSE06, one-shot or self-consistent, against 9 from photoemission on oxides and GaN: 7% off on average (our mark is 10%), and 3 are too large in size; the changes between them are 71% off (mark 50%), and 24 of 27 go the right way. This missed our marks. A search with twice the effort, from another seed, found a lower form, by over 0.02 J/m², in 3 of 34 films with an ending or moved ions that keep their phase. The largest gain was 0.09 J/m², or 8% of their mean surface energy. The records give the forms so found, but a film with no such start may have missed as much. One-shot gaps are wider than self-consistent ones by 10% in TiO2, 32% in CeO2, and within 5% of them in our other compounds that had both."], "members": [{"member": "HfO2", "note": "The bare film that its change counts from is only metastable, 0.07 J/m² over one that has left the phase, in r²SCAN+rVV10.", "r²SCAN+rVV10": 8.37, "one-shot HSE06": 9.13}, {"member": "ZrO2", "note": "The bare film that its change counts from is only metastable, 0.05 J/m² over one that has left the phase, in r²SCAN+rVV10.", "r²SCAN+rVV10": 8.32, "one-shot HSE06": 9.07}, {"member": "Hf0.5Zr0.5O2", "note": "The bare film that its change counts from is only metastable, 0.06 J/m² over one that has left the phase, in r²SCAN+rVV10.", "r²SCAN+rVV10": 8.33, "one-shot HSE06": 9.08}], "agreement": {"margin": 0.05, "one-shot HSE06 against r²SCAN+rVV10": {"on_each_member's_sign": {"agree": 3, "disagree": 0}, "on_each_pair's_order": {"agree": 0, "disagree": 0, "too_close_to_tell": 3}, "mean_difference": 0.753, "mean_absolute_difference_as_percent_of_the_mean_size": 9.0, "mean_absolute_difference_in_changes_between_members_as_percent_of_their_mean_size": null}}}, {"quantity": "the energy of the change from the bare film, against free HF and H2O at 0 K, in eV for each (O replaced by 2 F)", "methods_and_checks": ["Single points, in VASP unless another code is named, on r²SCAN+rVV10 structures that the learned potential PET-MAD searched, at 0 K with static nuclei. One-shot HSE06 is HSE06's energy and levels on r²SCAN+rVV10's orbitals, without self-consistency. It hasn't been checked against measurements. A search with twice the effort, from another seed, found a lower form, by over 0.02 J/m², in 3 of 34 films with an ending or moved ions that keep their phase. The largest gain was 0.09 J/m², or 8% of their mean surface energy. The records give the forms so found, but a film with no such start may have missed as much."], "members": [{"member": "HfO2", "note": "The bare film that its change counts from is only metastable, 0.07 J/m² over one that has left the phase, in r²SCAN+rVV10.", "r²SCAN+rVV10": -3.243, "r²SCAN": -3.142, "PBEsol": -2.799, "LDA": -3.082, "one-shot HSE06": -2.855}, {"member": "ZrO2", "note": "The bare film that its change counts from is only metastable, 0.05 J/m² over one that has left the phase, in r²SCAN+rVV10.", "r²SCAN+rVV10": -3.047, "r²SCAN": -2.951, "PBEsol": -2.599, "LDA": -2.889, "one-shot HSE06": -2.69}, {"member": "Hf0.5Zr0.5O2", "note": "The bare film that its change counts from is only metastable, 0.06 J/m² over one that has left the phase, in r²SCAN+rVV10.", "r²SCAN+rVV10": -3.135, "r²SCAN": -3.038, "PBEsol": -2.711, "LDA": -3.015, "one-shot HSE06": -2.789}], "agreement": {"margin": 0.03, "all methods": {"on_each_member's_sign": {"agree": 3, "disagree": 0}, "on_each_pair's_order": {"agree": 3, "disagree": 0}}, "r²SCAN against r²SCAN+rVV10": {"on_each_member's_sign": {"agree": 3, "disagree": 0}, "on_each_pair's_order": {"agree": 3, "disagree": 0}, "mean_difference": 0.098, "mean_absolute_difference_as_percent_of_the_mean_size": 3.1, "mean_absolute_difference_in_changes_between_members_as_percent_of_their_mean_size": 2.6}, "PBEsol against r²SCAN+rVV10": {"on_each_member's_sign": {"agree": 3, "disagree": 0}, "on_each_pair's_order": {"agree": 3, "disagree": 0}, "mean_difference": 0.439, "mean_absolute_difference_as_percent_of_the_mean_size": 14.0, "mean_absolute_difference_in_changes_between_members_as_percent_of_their_mean_size": 12.2}, "LDA against r²SCAN+rVV10": {"on_each_member's_sign": {"agree": 3, "disagree": 0}, "on_each_pair's_order": {"agree": 3, "disagree": 0}, "mean_difference": 0.146, "mean_absolute_difference_as_percent_of_the_mean_size": 4.7, "mean_absolute_difference_in_changes_between_members_as_percent_of_their_mean_size": 20.9}, "one-shot HSE06 against r²SCAN+rVV10": {"on_each_member's_sign": {"agree": 3, "disagree": 0}, "on_each_pair's_order": {"agree": 3, "disagree": 0}, "mean_difference": 0.364, "mean_absolute_difference_as_percent_of_the_mean_size": 11.6, "mean_absolute_difference_in_changes_between_members_as_percent_of_their_mean_size": 21.4}}}, {"quantity": "the mean surface stress, in N/m", "methods_and_checks": ["Single points, in VASP unless another code is named, on r²SCAN+rVV10 structures that the learned potential PET-MAD searched, at 0 K with static nuclei. One-shot HSE06 is HSE06's energy and levels on r²SCAN+rVV10's orbitals, without self-consistency. It hasn't been checked against measurements. A search with twice the effort, from another seed, found a lower form, by over 0.02 J/m², in 3 of 34 films with an ending or moved ions that keep their phase. The largest gain was 0.09 J/m², or 8% of their mean surface energy. The records give the forms so found, but a film with no such start may have missed as much."], "members": [{"member": "HfO2", "note": "The bare film that its change counts from is only metastable, 0.07 J/m² over one that has left the phase, in r²SCAN+rVV10.", "r²SCAN+rVV10": -0.2}, {"member": "ZrO2", "note": "The bare film that its change counts from is only metastable, 0.05 J/m² over one that has left the phase, in r²SCAN+rVV10.", "r²SCAN+rVV10": -0.46}, {"member": "Hf0.5Zr0.5O2", "note": "The bare film that its change counts from is only metastable, 0.06 J/m² over one that has left the phase, in r²SCAN+rVV10.", "r²SCAN+rVV10": -0.35}]}]}